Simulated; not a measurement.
{"material": "amorphous SiO₂/largely crystalline HfO₂ with an oxide layer of 50% Hg and 50% La", "family": "dipole layers between amorphous silica and largely crystalline hafnia", "design": {"dopant": "La", "codopant": "Hg", "share": 50}, "added_cations_1e14_per_cm2": {"Hg": 3.63, "La": 3.63}, "method": "Learned potentials made this structure. NEP89 quenched the two films, and PET-MAD relaxed them, and then, with every mass set to 25 u, melted the middle of the stack at 5000 K, held it at 3200 K for 4.5 ps, cooled it to 1400 K in 9 ps and then to 100 K, and relaxed it. r²SCAN at 500 eV (PAW, Γ point, dipole correction) then relaxed it for up to 12 steps, towards 0.12 eV/Å. Atoms tagged 0 stayed where the potentials put them, and those tagged 2 moved as one body. The undoped stacks' and crystalline oxides' values were calculated beforehand in the DFT code, with the same PAW files. A threshold shift is the vacuum step of a blank, which is the same stack with a layer of HfO₂, less this stack's.", "check_against_measurements": "This method missed its check: for six elements, differences between mean shifts were 0.32 V off, where 0.25 was allowed and predicting no change gives 0.44. That supports a large change's direction, and not its size. The other quantities are unchecked. No measured shift was compared for Hg.", "limits": "There is no silicon channel, gate metal or fixed charge, and the layer was put at the interface by hand. The potentials have no explicit long-range electrostatics. PET-MAD's energies favour large dipoles more than r²SCAN's do, so it probably exaggerates differences between layers. The slab's free faces can set its gap. The melt's height is fixed by an assumed volume for each oxide, which the added thickness mostly repeats.", "note": "This is one small glass. Its step scatters from glass to glass by 0.6 to 1.2 V, depending on the layer, so only the mean of many is a prediction. A state's shares are as the DFT code divides it among the atoms, and another division would give other shares.", "zero_of_the_shifts": "The blank only adds HfO₂ to HfO₂, which should shift nothing, yet its vacuum step lies 0.26 ± 0.05 V from that of the stack with no layer, for an unknown cause. So the zero of these shifts is unsure by about that much, and those from the blank were mostly more negative than the measured ones.", "r2SCAN": {"vacuum_step_hafnia_less_silica_eV": -1.478, "slab_gap_eV": 1.879, "highest_filled_state_shares": {"O": 0.95, "Si": 0.03, "Hf": 0.0, "La": 0.03, "Hg": 0.0}, "lowest_empty_state_shares": {"O": 0.49, "Si": 0.01, "Hf": 0.03, "La": 0.02, "Hg": 0.46}, "threshold_shift_V": -0.081, "largest_force_left_eV_per_angstrom": 1.232, "dopants": {"Hg": {"effective_coordination_number": 2.36, "oxygen_bond_angstrom": 2.072, "share_of_its_oxygens_on_Si": 0.38, "share_of_its_oxygens_on_Hf": 0.5}, "La": {"effective_coordination_number": 5.36, "oxygen_bond_angstrom": 2.416, "share_of_its_oxygens_on_Si": 0.43, "share_of_its_oxygens_on_Hf": 0.61}}, "Si_O_Si_bridges": 43, "oxygens_on_one_Si": 10, "O_O_bonds": 0}, "structure_from_the_learned_potentials": {"cell_angstrom": [10.5, 10.5, 29.0], "elements": "O O Si O O O O Si Si O O Si O O O Si O O Si Si Si O O Si O O O Si O O Si Si O O O O O Si Si O O O Si Si O O Si O O Si O O O O O O O O O Si O Si Si O O O O Si Si O O Si O Hf O Hf O Hf Hf O O Hf Hf O O O O Hf O O O O O O O Hf O Hf O Hf O Hf O O Hf O O Hf O O O Hf O Hf O O O O O Hf O O O Hf O O O O Hf Hf O Hf Hf Hf O O O Hf O O O O O Hf O O La Hg O O La O O O O Hg Hg Hg La O La O", "tags": "011101000101001110010010000011001100010010101110111010100001101011110111112211121121222211222112111112122111222222221111121112121221121222211222111111111111111111", "positions_angstrom": [[2.293, 9.936, 7.025], [7.807, 0.636, 9.803], [4.245, 7.912, 11.467], [2.629, 5.742, 10.372], [10.026, 10.475, 7.231], [8.645, 6.369, 15.165], [7.614, 9.796, 5.922], [3.198, 8.731, 6.431], [0.568, 2.601, 8.498], [4.412, 1.54, 12.477], [9.346, 1.275, 5.134], [5.31, 0.236, 11.97], [1.461, 1.271, 8.506], [9.196, 4.045, 5.265], [5.724, 3.818, 12.187], [6.599, 6.615, 9.609], [7.595, 7.816, 13.533], [6.15, 9.936, 8.077], [1.002, 10.329, 7.925], [7.168, 4.294, 11.617], [3.392, 6.002, 7.307], [3.493, 7.612, 7.584], [7.865, 5.193, 12.79], [0.441, 7.893, 5.631], [5.853, 1.203, 6.116], [0.282, 7.858, 7.272], [1.754, 5.787, 7.374], [6.083, 5.442, 6.573], [7.707, 7.748, 9.889], [6.832, 0.234, 12.422], [0.398, 6.431, 8.083], [9.341, 2.633, 6.054], [7.011, 5.168, 10.276], [3.736, 3.294, 10.52], [2.081, 8.043, 5.359], [0.166, 2.857, 6.956], [4.703, 9.292, 5.949], [2.954, 4.352, 9.584], [6.062, 10.117, 6.461], [10.09, 9.16, 5.05], [3.216, 3.891, 13.007], [6.029, 2.026, 8.576], [1.708, 4.429, 13.413], [9.2, 10.286, 5.825], [0.918, 9.447, 9.324], [1.523, 3.729, 9.143], [1.704, 9.146, 10.732], [9.614, 5.577, 7.487], [9.588, 0.749, 11.532], [4.285, 3.122, 12.049], [9.758, 2.45, 9.431], [6.267, 6.156, 8.016], [3.7, 7.002, 12.674], [4.55, 5.86, 6.106], [5.2, 0.313, 10.339], [10.116, 6.56, 5.119], [7.469, 5.895, 5.8], [5.995, 3.833, 6.577], [8.076, 2.392, 7.034], [6.287, 0.577, 9.218], [4.77, 9.24, 12.316], [9.087, 5.544, 5.91], [8.816, 1.746, 10.553], [3.85, 4.76, 8.277], [3.156, 8.519, 10.405], [0.939, 5.301, 12.229], [5.294, 7.146, 10.474], [1.228, 6.31, 11.001], [6.465, 2.39, 7.059], [8.027, 2.962, 11.283], [0.27, 6.319, 9.662], [7.481, 6.203, 14.017], [9.898, 7.085, 20.124], [8.11, 0.727, 19.742], [4.658, 0.481, 21.941], [8.15, 1.743, 23.52], [1.165, 4.586, 18.256], [1.125, 5.944, 19.829], [4.685, 5.952, 19.755], [6.396, 2.894, 23.949], [9.966, 3.387, 16.392], [9.887, 8.519, 18.628], [9.896, 4.328, 22.418], [8.312, 2.02, 18.141], [4.657, 5.731, 21.935], [9.903, 0.452, 23.894], [1.146, 0.486, 21.936], [4.652, 6.99, 23.517], [4.38, 4.611, 18.245], [6.577, 8.642, 16.384], [9.906, 8.143, 23.947], [8.153, 8.459, 22.134], [4.655, 8.458, 22.128], [6.378, 9.807, 20.241], [8.44, 4.703, 18.231], [4.651, 1.743, 23.52], [8.202, 9.831, 18.32], [6.412, 8.533, 18.443], [2.836, 8.143, 16.35], [2.823, 3.306, 18.695], [0.785, 3.119, 13.693], [1.148, 1.743, 23.519], [1.868, 5.36, 14.739], [1.147, 3.21, 22.127], [1.149, 6.994, 23.514], [2.895, 9.79, 20.277], [9.926, 9.797, 20.283], [9.92, 3.208, 18.565], [6.406, 0.452, 23.892], [4.65, 3.205, 22.125], [2.899, 5.701, 23.879], [9.903, 9.58, 22.42], [8.146, 5.736, 21.936], [2.898, 4.324, 22.415], [8.147, 3.209, 22.129], [1.141, 5.734, 21.934], [1.182, 9.751, 18.343], [2.841, 4.548, 20.324], [6.413, 4.598, 20.179], [8.226, 8.585, 15.412], [4.586, 9.794, 18.275], [2.9, 8.141, 23.945], [1.196, 2.048, 18.272], [4.624, 0.614, 19.784], [2.898, 7.049, 19.924], [6.401, 5.701, 23.893], [8.208, 7.34, 18.233], [6.4, 8.142, 23.95], [2.947, 8.418, 18.377], [6.406, 9.576, 22.423], [8.158, 0.485, 21.938], [1.171, 0.649, 19.822], [8.153, 5.957, 19.789], [6.399, 4.328, 22.419], [9.957, 4.523, 20.282], [9.898, 2.895, 23.947], [2.9, 0.452, 23.887], [8.152, 6.991, 23.521], [2.899, 2.892, 23.945], [4.723, 7.272, 18.155], [1.008, 7.181, 18.187], [1.152, 8.46, 22.123], [9.896, 5.702, 23.889], [2.903, 9.576, 22.42], [2.969, 1.84, 20.087], [6.274, 1.786, 19.698], [8.297, 9.212, 11.62], [9.432, 1.654, 15.501], [0.953, 7.854, 11.481], [6.414, 7.101, 19.978], [6.424, 3.387, 18.018], [10.008, 8.37, 16.4], [1.87, 10.313, 11.791], [9.906, 1.785, 20.07], [6.076, 5.832, 14.69], [1.146, 1.462, 12.619], [1.113, 9.718, 15.791], [2.967, 0.922, 16.36], [0.074, 5.733, 16.298], [4.195, 2.025, 17.716], [4.017, 6.777, 14.903], [8.883, 10.344, 14.747]]}, "structure_after_r2SCAN": {"cell_angstrom": [10.5, 10.5, 29.0], "elements": "O O Si O O O O Si Si O O Si O O O Si O O Si Si Si O O Si O O O Si O O Si Si O O O O O Si Si O O O Si Si O O Si O O Si O O O O O O O O O Si O Si Si O O O O Si Si O O Si O Hf O Hf O Hf Hf O O Hf Hf O O O O Hf O O O O O O O Hf O Hf O Hf O Hf O O Hf O O Hf O O O Hf O Hf O O O O O Hf O O O Hf O O O O Hf Hf O Hf Hf Hf O O O Hf O O O O O Hf O O La Hg O O La O O O O Hg Hg Hg La O La O", "tags": "011101000101001110010010000011001100010010101110111010100001101011110111112211121121222211222112111112122111222222221111121112121221121222211222111111111111111111", "positions_angstrom": [[2.293, 9.936, 7.025], [7.873, 0.471, 9.728], [4.242, 7.848, 11.381], [2.648, 5.704, 10.335], [10.026, 10.475, 7.231], [8.153, 5.764, 14.98], [7.614, 9.796, 5.922], [3.198, 8.731, 6.431], [0.568, 2.601, 8.498], [4.369, 1.413, 12.471], [9.346, 1.275, 5.134], [5.353, 0.147, 12.011], [1.461, 1.271, 8.506], [9.196, 4.045, 5.265], [5.688, 3.596, 11.913], [6.605, 6.524, 9.582], [7.458, 7.418, 13.323], [6.15, 9.936, 8.077], [1.002, 10.329, 7.925], [7.126, 4.051, 11.355], [3.392, 6.002, 7.307], [3.493, 7.612, 7.584], [7.923, 4.865, 12.513], [0.441, 7.893, 5.631], [5.853, 1.203, 6.116], [0.282, 7.858, 7.272], [1.754, 5.787, 7.374], [6.083, 5.442, 6.573], [7.722, 7.615, 9.958], [6.836, 0.158, 12.592], [0.398, 6.431, 8.083], [9.341, 2.633, 6.054], [6.979, 5.014, 10.096], [3.608, 3.14, 10.43], [2.081, 8.043, 5.359], [0.166, 2.857, 6.956], [4.703, 9.292, 5.949], [2.928, 4.308, 9.539], [6.062, 10.117, 6.461], [10.09, 9.16, 5.05], [3.221, 3.788, 12.884], [6.029, 2.026, 8.576], [1.742, 4.372, 13.234], [9.2, 10.286, 5.825], [0.914, 9.455, 9.335], [1.465, 3.768, 9.125], [1.721, 9.118, 10.71], [9.614, 5.577, 7.487], [9.615, 0.648, 11.545], [4.238, 2.954, 11.915], [9.789, 2.37, 9.439], [6.267, 6.156, 8.016], [3.583, 6.928, 12.513], [4.55, 5.86, 6.106], [5.319, 0.303, 10.39], [10.116, 6.56, 5.119], [7.469, 5.895, 5.8], [5.995, 3.833, 6.577], [8.076, 2.392, 7.034], [6.331, 0.569, 9.202], [4.825, 9.125, 12.262], [9.087, 5.544, 5.91], [8.862, 1.568, 10.477], [3.85, 4.76, 8.277], [3.174, 8.527, 10.34], [0.907, 5.232, 12.114], [5.285, 7.036, 10.433], [1.257, 6.291, 10.946], [6.465, 2.39, 7.059], [7.932, 2.708, 11.103], [0.261, 6.333, 9.658], [7.25, 5.793, 13.633], [9.612, 6.172, 19.445], [7.842, -0.182, 19.031], [4.352, -0.451, 21.288], [7.844, 0.811, 22.867], [0.846, 3.763, 17.564], [0.843, 5.04, 19.217], [4.326, 5.05, 19.143], [6.09, 1.962, 23.296], [9.521, 2.647, 15.772], [9.646, 7.634, 18.022], [9.59, 3.397, 21.765], [8.021, 1.156, 17.469], [4.351, 4.799, 21.282], [9.597, -0.48, 23.241], [0.841, -0.446, 21.284], [4.346, 6.058, 22.864], [4.083, 3.794, 17.589], [6.023, 7.774, 15.825], [9.6, 7.212, 23.294], [7.847, 7.527, 21.481], [4.349, 7.526, 21.476], [6.17, 8.922, 19.573], [8.116, 3.889, 17.604], [4.345, 0.811, 22.867], [7.935, 8.995, 17.412], [6.004, 7.662, 17.884], [2.564, 8.306, 15.576], [2.51, 2.478, 17.928], [0.75, 3.133, 13.6], [0.842, 0.812, 22.866], [1.854, 5.296, 14.557], [0.841, 2.278, 21.474], [0.843, 6.062, 22.861], [2.56, 8.909, 19.644], [9.556, 8.942, 19.597], [9.599, 2.377, 17.927], [6.101, -0.479, 23.239], [4.344, 2.273, 21.472], [2.594, 4.769, 23.226], [9.597, 8.649, 21.768], [7.84, 4.804, 21.284], [2.593, 3.392, 21.762], [7.842, 2.277, 21.476], [0.836, 4.802, 21.281], [0.862, 8.956, 17.72], [2.523, 3.642, 19.628], [6.094, 3.721, 19.522], [7.944, 7.855, 15.33], [4.284, 9.005, 17.752], [2.594, 7.209, 23.292], [0.853, 1.226, 17.6], [4.376, -0.209, 19.266], [2.603, 6.205, 19.471], [6.095, 4.769, 23.24], [7.832, 6.581, 17.671], [6.094, 7.211, 23.298], [2.559, 7.663, 18.059], [6.1, 8.644, 21.77], [7.852, -0.446, 21.285], [0.839, -0.146, 19.173], [7.806, 5.095, 19.166], [6.093, 3.396, 21.766], [9.669, 3.636, 19.624], [9.592, 1.963, 23.294], [2.594, -0.48, 23.234], [7.846, 6.059, 22.868], [2.593, 1.961, 23.292], [4.23, 6.491, 17.504], [0.891, 6.394, 17.637], [0.846, 7.529, 21.47], [9.591, 4.77, 23.236], [2.597, 8.645, 21.767], [2.714, 0.967, 19.291], [5.993, 0.905, 19.029], [8.312, 9.078, 11.636], [9.245, 0.887, 14.897], [0.99, 7.823, 11.478], [6.006, 6.208, 19.327], [6.135, 2.548, 17.366], [9.78, 7.396, 15.968], [1.864, 10.237, 11.84], [9.581, 0.929, 19.417], [5.769, 5.339, 13.986], [1.154, 1.425, 12.587], [0.642, 8.895, 14.845], [3.188, -0.235, 15.893], [-0.248, 4.897, 15.643], [3.923, 1.381, 16.787], [4.059, 6.555, 14.653], [9.125, 9.439, 14.265]]}, "run_times": ["melt and quench of 2 cells with the learned potential PET-MAD, 64 runs (162 atoms): 2,483 to 5,645 s each on 4 vCPUs (AMD EPYC, Intel Xeon).", "r²SCAN relaxation, 117 runs (162 atoms): 129 to 1,489 s each on 16 vCPUs (AMD EPYC, Intel Xeon).", "HSE06 single point, 3 runs (162 atoms): 426 to 849 s each on 16 vCPUs (AMD EPYC, Intel Xeon)."]}